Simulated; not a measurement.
{"formula": "CeSc3(BO3)4", "space_group": "R32", "property": "piezoelectric response", "method": {"name": "r²SCAN+U (U = 1 eV on Ce), from the Berry phases and stresses of strained cells, the Born charges and the vibrations at Γ, at 0 K, with those charges from Berry phases, and with the electronic permittivity in HSE06, in its magnetic order", "program": "dft", "known_error": "In our tests of r²SCAN on three crystals like wurtzite, d₃₃ was 2 to 20% from the measured one, and a soft crystal's coefficients, or those whose electrons' and atoms' parts largely cancel, can be much further off; none of those tests was on a magnet."}, "notes": ["Perturbation theory here doesn't take r²SCAN with spin, so the electronic permittivity, on which k² and g rest in part, is HSE06's. In our tests HSE06's electronic permittivity was 5% below the measured one in MnO, and 7 to 25% below PBEsol+U's in four oxides.", "The coefficients are the independent ones of one domain, in Voigt's notation, with x along a and y in the plane of a and b. e is for a held strain, and d for a free crystal. Both change sign in the inverted crystal.", "The remaining notes are on the crystal's structure and ground state.", "In our tests on UO₂, CeO₂ and CeF₃, the gap in r²SCAN+U was about 1 to 3 eV too narrow (against the measured gaps in Chen and Kaltsoyannis, J. Phys. Chem. C 126, 11426, 2022; Lukens et al., Chemical Science, 2023; and Itoh et al., Journal of Luminescence, 2009).", "r²SCAN+U can choose the wrong magnetic order, or give one to a crystal that really has none."], "caution": "The crystal's structure or ground state is in some doubt; see the notes after the results.", "structure": {"cell": {"a": 9.818, "c": 7.959}, "sites": [["Ce", "3a", 0, 0, 0], ["Sc", "9d", 0.4515, 0, 0], ["B", "3b", 0, 0, 0.5], ["B", "9e", 0.5503, 0, 0.5], ["O", "9e", 0.1404, 0, 0.5], ["O", "9e", 0.4101, 0, 0.5], ["O", "18f", 0.0206, 0.8082, 0.1812]], "relaxed_in": "r²SCAN+U (U = 1 eV on Ce)", "starting_structure": "a measured one from the Crystallography Open Database"}, "values": {"largest_longitudinal_e_C_per_m2": 0.87, "largest_longitudinal_d_pC_per_N": 11.9, "largest_shear_d_pC_per_N": 30.4, "size_of_hydrostatic_d_pC_per_N": 0.0, "largest_longitudinal_g_mV_m_per_N": 80.6, "largest_thickness_coupling_k2_percent": 2.1, "largest_shear_thickness_coupling_k2_percent": 12.4, "largest_clamped_film_e31f_C_per_m2": 1.52, "largest_harvesting_figure_GPa": 19.3, "e_C_per_m2": {"e11": -0.87, "e14": 0.4}, "d_pC_per_N": {"d11": -11.9, "d14": 25.7}, "elastic_constants_GPa": {"C11": 301, "C12": 158, "C13": 107, "C33": 184, "C44": 45.6, "C14": 32.6}}, "ground_state": {"method": "r²SCAN+U", "program": "dft", "energy_above_hull_meV_per_atom": 0, "magnetic_order": "ferromagnetic", "kind_of_order_is_decided_in_this_method": false}, "notes_on_the_results": {"notes": ["The longitudinal e is largest in size along a, at −0.87 C/m². Of that, +0.28 comes from the electrons with the atoms held, and −1.15 from the atoms' shifts, to which the vibration at 78 cm⁻¹ (52% Ce, 30% O and 15% Sc, by kinetic energy) gives −0.79.", "A plate's most nearly longitudinal thickness vibration has a coupling k² of up to 2.1%, with the plate's normal along a. Along it, the static permittivity with the cell held is 13.2, and the stiffness against stretching is 301 GPa. A shear thickness vibration's k² is up to 12.4%, with the normal along (x, y, z) = (0.00, −0.89, 0.46). Its motion is along (x, y, z) = (1.00, 0.00, 0.00), with an e of 0.84 C/m² in size and a stiffness at zero field of 39.3 GPa. The static permittivity along that normal is 14.6.", "In a film that its substrate holds in the plane, the transverse coefficient e₃₁,f, which is the charge on its faces for a stretch in the plane, is up to 1.52 C/m² in size, with the film's normal along a. With that normal, e₃₁,f is +1.52 C/m² for a stretch along (x, y, z) = (0.00, 0.93, 0.37), against +0.11 for one across that. Of the +1.52, −0.42 comes from the electrons with the atoms held, and +1.94 from the atoms' shifts, to which the vibration at 78 cm⁻¹ (52% Ce, 30% O and 15% Sc, by kinetic energy) gives +1.36. The harvesting figure e₃₁,f²/ε is up to 19.3 GPa, with the normal along a, where the film's relative permittivity is 13.5.", "In size, the largest longitudinal d is 11.9 pC/N, along a. The largest voltage coefficient g of a plate with electrodes on its faces, which is d over the free crystal's permittivity, both along its normal, is 80.6 mV m/N, along a. The largest shear coefficient of any cut is 30.4 pC/N in size, with the field along (x, y, z) = (0.00, 0.93, 0.37), and the shear in the plane normal to the field. The crystal isn't polar, so an equal pressure on all sides gives no polarisation.", "For comparison, the crystal was relaxed again and calculated wholly in PBEsol, with a U of 4 eV on Ce. Its volume there is 0.8% smaller. Its gap on the k-mesh is then 3.90 eV. That gives a largest longitudinal e of 0.93 C/m² and d of 16.1 pC/N. That relaxation, and any run in PBEsol with phonons or Berry phases, count in this record's times, but not in its values.", "The remaining notes are on the crystal's structure and ground state.", "Learned potentials relaxed some other structures of this formula and put them higher, and DFT didn't calculate them, so one may still be lower.", "The magnetic order is undecided, since the lowest states are too close to rank with confidence."]}, "run_times": {"this_property": ["r²SCAN+U finite-difference Γ-point phonons with their ground state (20 atoms, 80 k-points, spin-polarised): 14 min on 16 vCPUs (AMD EPYC).", "r²SCAN+U single point with Berry-phase polarisation, 2 runs (20 atoms, spin-polarised): 57 s (4×4×4 k-mesh) and 97 s (5×5×5 k-mesh) on 4 vCPUs (AMD EPYC).", "r²SCAN+U single point with Berry-phase polarisation, 28 runs (20 atoms, spin-polarised): from 49 s (4×4×4 k-mesh) to 2.5 min (5×5×5 k-mesh) on 16 vCPUs (AMD EPYC), summing to 43 min.", "HSE06 single point (20 atoms, 3×3×3 k-mesh, spin-polarised): 86 s on 16 vCPUs (AMD EPYC).", "HSE06 DFPT permittivity and Born charges with their ground state (20 atoms, 3×3×3 k-mesh, spin-polarised): 7.8 min on 32 vCPUs (AMD EPYC).", "PBEsol+U single point, 5 runs (20 atoms, spin-polarised): from 7 s (3×3×3 k-mesh, light settings) to 46 s (176 k-points) on 4 vCPUs (AMD EPYC), summing to 1.8 min.", "PBEsol+U search for the lowest filling of the orbitals, 2 runs (20 atoms, 3×3×3 k-mesh, spin-polarised, light settings): 10 to 51 s each on 4 vCPUs (AMD EPYC).", "PBEsol+U relaxation (20 atoms, 54 k-points, spin-polarised, 5 steps): 32 s on 16 vCPUs (AMD EPYC).", "PBEsol+U single point with band energies, 2 runs (20 atoms, 176 k-points, spin-polarised): 24 s (bands at 37 k-points) and 31 s (bands at 57 k-points) on 16 vCPUs (AMD EPYC).", "PBEsol+U DFPT Γ-point phonons, permittivity and Born charges with their ground state (20 atoms, 54 k-points, spin-polarised): 11 min on 16 vCPUs (AMD EPYC).", "PBEsol+U single point with Berry-phase polarisation, 5 runs (20 atoms, 4×4×4 k-mesh, spin-polarised): 65 s to 2.1 min each on 4 vCPUs (AMD EPYC), summing to 7.7 min.", "Together these used 24 vCPU-hours."]}}